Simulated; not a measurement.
{"formula": "ZrPd2Zn", "space_group": "Pmmn", "property": "Bader charges", "method": {"name": "r²SCAN, with Bader's analysis of the density", "program": "our DFT code", "known_error": "In our tests on over 100 crystals, our DFT code's and VASP's mean charges of an element differed by 0.01 e in the median, and by about 0.3 e at most, in perchlorates, where our DFT code's match a calculation with all the electrons."}, "notes": ["A Bader charge is not an oxidation state: in a salt it's usually smaller, and in an alloy it also counts how the atoms share the space.", "Our own script averages the atoms' charges, and gives any maximum of the density on a bond between two like atoms of a non-metal or metalloid to those atoms.", "Electrons between the atoms, as in an electride, count as an atom's unless the density has a maximum there."], "caution": "The crystal's structure or ground state is in some doubt; see the notes after the results.", "structure": {"origin_choice": 2, "cell": {"a": 4.696, "b": 5.718, "c": 4.786}, "sites": [["Zr", "2a", 0.25, 0.25, 0.1674], ["Pd", "4e", 0.25, 0.5015, 0.6805], ["Zn", "2b", 0.25, 0.75, 0.2041]], "relaxed_in": "r²SCAN", "starting_structure": "a calculated one from the Open Quantum Materials Database"}, "values": {"mean_charges_e": {"Zr": 1.7, "Pd": -0.88, "Zn": 0.05}, "mean_basin_volumes_Å3": {"Zr": 13.1, "Pd": 18.8, "Zn": 13.5}}, "ground_state": {"method": "r²SCAN", "program": "our DFT code", "energy_above_hull_meV_per_atom": 0, "magnetic_order": "none"}, "notes_on_the_results": {"notes": ["The remaining notes are on the crystal's structure and ground state.", "Learned potentials relaxed some other structures of this formula and put them higher, and DFT didn't calculate them, so one may still be lower."]}, "run_times": {"this_property": ["Our DFT code, r²SCAN single point with Bader charges (8 atoms, 756 k-points): 26 s on 4 vCPUs (AMD EPYC)."]}}